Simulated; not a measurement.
{"formula": "Ba6Bi2PS", "space_group": "P2_1/c", "property": "relaxed structure and formation energy", "method": {"name": "r²SCAN+rVV10", "program": "dft"}, "notes": ["A learned potential took the relaxation's first steps, and DFT finished it. No distortion of lower symmetry was looked for, except any that an order of spins or orbitals brings, so the crystal may be unstable against one.", "The values with spin–orbit coupling rest on a further run, with no atom moved and the spins started along c. All the others leave it out.", "The hull is built from a list of measured and predicted phases of these elements, in the same method. Most of those were relaxed by a learned potential and then loosely by DFT, which in a few left the potential's cell as it was.", "Without spin–orbit coupling, which lowers free atoms of Tl, Pb, Bi and Po, the cohesive energy is too high.", "The states at the Fermi level are averaged over about 0.1 eV.", "A label such as Ba1 counts that element's sites, in the structure's order.", "The formation energy is relative to bcc Ba, rhombohedral Bi, black P (measured enthalpies usually start from red P or else from white P, which lies higher) and orthorhombic S₈.", "Our list of phases has no other structure of this formula, so none was compared."], "caution": "Some of these results are doubtful; see the notes after them.", "structure": {"cell": {"a": 7.89, "b": 9.077, "c": 14.119, "beta": 123.77}, "sites": [["Ba", "4e", 0.1304, 0.0417, 0.2497], ["Ba", "4e", 0.2351, 0.6941, 0.0585], ["Ba", "4e", 0.3829, 0.1884, 0.0606], ["Bi", "4e", 0.2939, 0.0952, 0.7481], ["P", "2a", 0, 0, 0], ["S", "2d", 0.5, 0, 0.5]], "relaxed_in": "r²SCAN+rVV10", "before_relaxation": {"source": "a calculated one from the Alexandria database", "space_group": "P2_1/c", "cell": {"a": 8.058, "b": 9.114, "c": 14.356, "beta": 124.12}, "sites": [["Ba", "4e", 0.1293, 0.0416, 0.2492], ["Ba", "4e", 0.2398, 0.6957, 0.059], ["Ba", "4e", 0.3791, 0.1895, 0.0616], ["Bi", "4e", 0.2896, 0.0924, 0.7477], ["P", "2a", 0, 0, 0], ["S", "2d", 0.5, 0, 0.5]]}}, "values": {"formation_energy_eV_per_atom": -1.376, "energy_above_hull_meV_per_atom": 61, "cohesive_energy_eV_per_atom": 3.88, "band_gap_eV": 0.0, "states_at_fermi_level_per_eV_per_atom": 0.39, "unenhanced_sommerfeld_coefficient_mJ_per_K2_per_mol_of_atoms": 0.93, "density_g_per_cm3": 5.16, "volume_Å3_per_atom": 42.03, "magnetic_order": "ferromagnetic", "kind_of_order_is_decided_in_this_method": false, "net_moment_μB_per_formula_unit": 0.99, "formation_energy_with_spin_orbit_eV_per_atom": -1.37, "band_gap_with_spin_orbit_eV": 0.0, "states_at_fermi_level_with_spin_orbit_per_eV_per_atom": 0.39, "dimensions_of_bonding": 3, "is_polar": false, "nearest_neighbours_Å": {"Ba–P": 3.1, "Ba–S": 3.11, "Ba–Bi": 3.54}, "neighbours": {"Ba1": "1 P at 3.10 Å, 1 S at 3.11 Å (P–Ba–S 142°) and 2 Bi at 3.54 and 3.59 Å [BaPSBi₂, with angles of 90, 104, 132 and 142°]", "Ba2": "1 S at 3.17 Å, 1 P at 3.18 Å (S–Ba–P 142°) and 3 Bi (1 at 3.59, 1 at 3.69 and 1 at 4.11 Å)", "Ba3": "1 P at 3.15 Å, 1 S at 3.23 Å and 3 Bi (1 at 3.57, 1 at 3.67 and 1 at 4.15 Å)", "Bi": "8 Ba at 3.54 to 4.15 Å [1 more Ba at 4.69 Å]", "P": "6 Ba (2 at 3.10, 2 at 3.15 and 2 at 3.18 Å) [PBa₆ octahedron, angles 86 to 94°]", "S": "6 Ba (2 at 3.11, 2 at 3.17 and 2 at 3.23 Å) [SBa₆ octahedron, angles 85 to 95°]"}, "lowest_mixture_of_other_formulas": [{"formula": "Ba5Bi2P", "space_group": "Pnma", "share_of_atoms": 0.8, "formation_energy_eV_per_atom": -1.184, "structure_is_by_analogy": true}, {"formula": "BaS", "space_group": "Fm-3m", "share_of_atoms": 0.2, "formation_energy_eV_per_atom": -2.448, "structure_is_from": "the Materials Project"}], "energy_above_that_mixture_meV_per_atom": 61}, "notes_on_the_results": {"notes": ["A rougher run with slight opposed spins ended close enough in energy to parallel spins that those may not be the lowest, so the kind of order isn't decided.", "DFT often gives a metal weak moments that the real one lacks, so this one's may not be real."], "on_the_method": {"known_error": "On compounds with a large volume per atom in our tests, it missed measured formation enthalpies by 0.06 eV per atom and volumes by 1.7% on average. Its competing phases and elements may have used any of our builds. Put on one zero, their energies agreed within 0.13 meV per atom in nine of ten, but about one magnetic run in fifty ended in another state."}}, "run_times": {"relaxation_and_ground_state": ["The learned potential PET-MAD, first guess at the structure, which DFT may not use (20 atoms): 14 s on 4 vCPUs (AMD EPYC).", "r²SCAN+rVV10 single point, 11 runs (20 atoms): from 9 s (60 k-points, light settings) to 3.6 min (60 k-points, spin-polarised, light settings) on 16 vCPUs, summing to 8.2 min.", "r²SCAN+rVV10 relaxation, 5 runs (20 atoms): from 26 s (120 k-points, 2 steps) to 56 s (54 k-points, spin-polarised, 6 steps) on 16 vCPUs (AMD EPYC), summing to 3.4 min.", "r²SCAN+rVV10 single point with band energies, 2 runs (20 atoms, 120 k-points, spin-polarised): 68 s (bands at 28 k-points) and 76 s (bands at 113 k-points) on 16 vCPUs.", "r²SCAN+rVV10 single point with density of states (20 atoms, 24 k-points, 192-point k-mesh for the density of states, spin-polarised): 36 s on 16 vCPUs (AMD EPYC).", "r²SCAN+rVV10+SOC single point with density of states (20 atoms, 24 k-points, 192-point k-mesh for the density of states): 2.4 min on 16 vCPUs (AMD EPYC).", "Together these used 4.5 vCPU-hours."]}}